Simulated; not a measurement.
{"formula": "NbFeAl", "space_group": "Imma", "property": "electric field gradients and quadrupole couplings", "method": {"name": "r²SCAN", "program": "dft", "known_error": "In our tests on 74 crystals, none a known magnet or with a U, 83 quadrupole couplings lay typically 10% from the measured ones, but small ones can be far off, and in four salts with nearly degenerate d orbitals Fe's Mössbauer splittings were mostly 1.6 to 3 times too large."}, "notes": ["The gradients are for atoms at rest. Vzz is the tensor's principal value of largest size. A coupling is the size of eQVzz/h, for the isotope's tabulated quadrupole moment Q (Stone, IAEA, INDC(NDS)-0833, 2021).", "The remaining notes are on the crystal's structure and ground state.", "r²SCAN can give a metal moments that are too large, or that the real one lacks, and can choose the wrong order."], "caution": "Some of these results are doubtful; see the notes after them.", "values": {"sites": {"Nb": {"Vzz_1e21_V_per_m2": 0.97, "asymmetry": 0.67, "isotope": "93Nb", "quadrupole_coupling_size_MHz": 7.47, "highest_NQR_line_MHz": 1.2}, "Fe": {"Vzz_1e21_V_per_m2": -1.95, "asymmetry": 0.35}, "Al": {"Vzz_1e21_V_per_m2": 1.54, "asymmetry": 0.75, "isotope": "27Al", "quadrupole_coupling_size_MHz": 5.45, "highest_NQR_line_MHz": 1.5}}}, "structure": {"cell": {"a": 4.893, "b": 5.069, "c": 7.03}, "sites": [["Nb", "4e", 0, 0.25, 0.6277], ["Fe", "4c", 0.25, 0.25, 0.25], ["Al", "4a", 0, 0, 0]], "relaxed_in": "r²SCAN", "starting_structure": "a calculated one from the Alexandria database"}, "ground_state": {"method": "r²SCAN", "program": "dft", "energy_above_hull_meV_per_atom": 0, "magnetic_order": "antiferromagnetic"}, "notes_on_the_results": {"notes": ["By Löwdin's projections, Al's p orbital along the axis of Vzz holds 0.76 electrons, and the two across it 0.92 each on average. These counts move charge from anions to cations, so they compare only between sites with like neighbours, and to about 0.03 electron. In our tests an imbalance of under 0.2 electron followed the gradient poorly.", "At Nb and Fe, a coarser mesh of k-points may change the gradient by up to a quarter, or by 0.04 × 10²¹ V/m² where it is small.", "The gradients are those of the magnetic state, whose order, uneven filling of the orbitals or slight distortion can give a site a gradient or an asymmetry that the structure's symmetry forbids. Where it makes a site's atoms differ, the largest is given. Vzz runs from −1.28 to +1.54 at Al. An NQR line leaves out the hyperfine field of that order, which would split it.", "The remaining notes are on the crystal's structure and ground state.", "In its magnetic order, a distortion shifts atoms by up to 0.02 Å, which is averaged out in the structure that is given."]}, "run_times": {"this_property": ["r²SCAN single point with electric field gradients, 2 runs (24 atoms, spin-polarised): 75 s (240 k-points) and 2.0 min (560 k-points) on 16 vCPUs (AMD EPYC).", "r²SCAN single point (24 atoms, 256 k-points, spin-polarised): 1.7 min on 16 vCPUs (AMD EPYC).", "Together these used 79 vCPU-minutes."]}}